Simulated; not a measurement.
{"material": "amorphous SiO₂/largely crystalline HfO₂ with an oxide layer of 75% P and 25% Ga", "family": "dipole layers between amorphous silica and largely crystalline hafnia", "design": {"dopant": "P", "codopant": "Ga", "share": 25}, "added_cations_1e14_per_cm2": {"Ga": 1.81, "P": 5.44}, "method": "Learned potentials made this structure. NEP89 quenched the two films, and PET-MAD relaxed them, and then, with every mass set to 25 u, melted the middle of the stack at 5000 K, held it at 3200 K for 4.5 ps, cooled it to 1400 K in 9 ps and then to 100 K, and relaxed it. r²SCAN at 500 eV (PAW, Γ point, dipole correction) then relaxed it for up to 12 steps, towards 0.12 eV/Å. Atoms tagged 0 stayed where the potentials put them, and those tagged 2 moved as one body. The undoped stacks' and crystalline oxides' values were calculated beforehand in the DFT code, with the same PAW files. A threshold shift is the vacuum step of a blank, which is the same stack with a layer of HfO₂, less this stack's. In trials with P alone, no chain of bonds joined the silica to the hafnia in 3 of 16 cells. The shift of such a cell is that of two separate faces with the oxide between them, and not of a bonded gate stack.", "check_against_measurements": "This method missed its check: for six elements, differences between mean shifts were 0.32 V off, where 0.25 was allowed and predicting no change gives 0.44. That supports a large change's direction, and not its size. The other quantities are unchecked. No measured shift was compared for Ga. No measured shift was compared for P.", "limits": "There is no silicon channel, gate metal or fixed charge, and the layer was put at the interface by hand. The potentials have no explicit long-range electrostatics. PET-MAD's energies favour large dipoles more than r²SCAN's do, so it probably exaggerates differences between layers. The slab's free faces can set its gap. The melt's height is fixed by an assumed volume for each oxide, which the added thickness mostly repeats.", "note": "This is one small glass. Its step scatters from glass to glass by 0.6 to 1.2 V, depending on the layer, so only the mean of many is a prediction. A state's shares are as the DFT code divides it among the atoms, and another division would give other shares.", "zero_of_the_shifts": "The blank only adds HfO₂ to HfO₂, which should shift nothing, yet its vacuum step lies 0.26 ± 0.05 V from that of the stack with no layer, for an unknown cause. So the zero of these shifts is unsure by about that much, and those from the blank were mostly more negative than the measured ones.", "threshold_shift_of_all_cells_V": {"mean": -0.287, "standard_error": 0.1, "cells": 124, "mean_from_the_stack_with_no_layer": -0.021}, "r2SCAN": {"vacuum_step_hafnia_less_silica_eV": -1.671, "slab_gap_eV": 4.006, "highest_filled_state_shares": {"O": 0.94, "Si": 0.0, "Hf": 0.01, "P": 0.05, "Ga": 0.0}, "lowest_empty_state_shares": {"O": 0.4, "Si": 0.0, "Hf": 0.6, "P": 0.0, "Ga": 0.0}, "threshold_shift_V": 0.045, "largest_force_left_eV_per_angstrom": 0.08, "dopants": {"Ga": {"effective_coordination_number": 3.46, "oxygen_bond_angstrom": 1.788, "share_of_its_oxygens_on_Si": 0.71, "share_of_its_oxygens_on_Hf": 0.0}, "P": {"effective_coordination_number": 3.89, "oxygen_bond_angstrom": 1.537, "share_of_its_oxygens_on_Si": 0.18, "share_of_its_oxygens_on_Hf": 0.55}}, "Si_O_Si_bridges": 43, "oxygens_on_one_Si": 10, "O_O_bonds": 0}, "structure_from_the_learned_potentials": {"cell_angstrom": [10.5, 10.5, 30.0], "elements": "O Si O O O O O O O O O O O Si Si Si O O Si Si O O O O Si Si O Si Si O Si O Si O O O O Si O Si Si O O O Si O O O O O Si O O O O O O O Si O Si O Si O O Si Si Si Si O O O O Hf O O O Hf O O O Hf O O Hf O O Hf Hf O O Hf O O O O Hf O O O O Hf Hf O Hf O Hf Hf O Hf O O O Hf O O Hf O O Hf O O O Hf Hf O Hf O O O O Hf Hf O O Hf O O O O O Hf O O P P O O O O O P P O Ga O O P O O O O O O Ga O O P O O", "tags": "10011000111011110011001000001110011011000111110101101001111000011100110012112122211122112221111112212122222121121222112122112111221221122111222111111111111111111111111111", "positions_angstrom": [[6.843, 9.148, 12.741], [8.002, 7.991, 6.12], [7.133, 3.147, 7.491], [7.853, 6.588, 9.576], [0.531, 4.251, 9.64], [8.863, 3.274, 5.583], [6.727, 7.056, 5.733], [1.797, 2.548, 8.57], [9.003, 5.77, 16.407], [4.233, 5.389, 12.774], [1.058, 6.379, 10.693], [3.029, 1.208, 6.656], [1.577, 5.548, 13.108], [7.031, 10.309, 11.618], [8.722, 3.83, 12.872], [3.007, 6.255, 13.402], [7.755, 9.486, 5.458], [6.931, 1.698, 5.234], [4.437, 4.696, 11.32], [2.872, 9.082, 11.855], [6.109, 5.636, 7.866], [7.339, 0.576, 7.594], [9.474, 2.379, 12.911], [2.779, 5.827, 8.472], [5.842, 5.8, 6.279], [6.678, 1.872, 8.361], [9.803, 2.257, 8.039], [6.895, 0.259, 6.036], [5.014, 9.232, 9.576], [3.055, 6.321, 15.0], [0.357, 6.034, 12.176], [10.271, 7.116, 8.251], [10.006, 3.238, 6.72], [1.627, 9.184, 10.866], [4.936, 3.169, 11.432], [5.298, 10.439, 6.038], [5.562, 5.472, 10.456], [6.412, 2.554, 11.365], [10.113, 4.796, 7.166], [2.876, 5.554, 6.872], [8.895, 7.682, 8.91], [6.986, 2.172, 9.89], [7.452, 3.652, 11.889], [6.41, 9.928, 10.145], [6.952, 8.621, 14.274], [8.206, 4.195, 14.319], [8.03, 8.326, 7.705], [2.978, 4.585, 10.649], [1.516, 6.285, 6.287], [6.333, 1.16, 12.182], [9.836, 1.186, 11.923], [4.183, 9.732, 8.204], [8.613, 0.218, 11.523], [0.881, 2.665, 6.071], [4.234, 6.1, 6.148], [9.29, 8.771, 9.99], [3.056, 7.718, 12.693], [4.138, 9.369, 10.926], [1.831, 5.268, 9.753], [3.01, 3.944, 6.678], [10.464, 6.344, 6.827], [6.355, 4.455, 5.464], [4.367, 0.51, 7.242], [10.234, 7.464, 12.596], [0.058, 1.746, 10.573], [6.258, 6.356, 9.301], [2.219, 2.569, 6.99], [7.271, 3.165, 5.878], [0.353, 2.667, 9.274], [5.4, 7.72, 9.235], [9.401, 7.14, 5.821], [5.075, 1.674, 8.144], [10.201, 3.494, 16.71], [9.257, 10.166, 24.338], [4.318, 10.24, 20.169], [9.701, 9.733, 19.711], [5.756, 8.702, 22.945], [9.395, 5.859, 20.644], [2.257, 0.925, 22.758], [2.258, 3.451, 22.946], [7.507, 0.96, 24.714], [7.742, 8.573, 19.508], [1.632, 1.967, 18.874], [0.554, 7.393, 21.071], [7.506, 7.584, 23.234], [4.005, 6.21, 24.706], [5.872, 7.776, 19.423], [2.643, 6.335, 16.886], [2.257, 10.168, 24.339], [4.008, 9.018, 24.766], [9.255, 0.92, 22.755], [5.68, 1.104, 20.583], [7.574, 2.237, 21.087], [9.138, 2.03, 18.966], [2.032, 9.626, 19.604], [9.28, 7.217, 19.148], [7.54, 3.392, 19.315], [4.007, 0.96, 24.709], [2.257, 8.701, 22.947], [7.303, 10.262, 20.465], [5.758, 6.177, 22.753], [2.355, 5.868, 20.709], [4.007, 2.335, 23.239], [9.257, 3.446, 22.95], [5.757, 4.919, 24.335], [7.504, 3.77, 24.764], [4.005, 7.586, 23.236], [0.189, 1.757, 17.584], [7.506, 9.018, 24.761], [3.988, 8.597, 19.095], [3.943, 2.088, 21.122], [0.508, 3.767, 24.764], [7.524, 4.857, 20.695], [5.758, 10.169, 24.338], [9.258, 8.697, 22.946], [0.504, 6.208, 24.714], [9.171, 0.895, 20.664], [7.642, 7.353, 21.159], [9.26, 6.17, 22.753], [2.332, 1.004, 20.454], [2.251, 6.174, 22.756], [4.007, 3.769, 24.764], [9.177, 4.68, 18.628], [0.545, 8.318, 19.232], [0.506, 7.58, 23.24], [0.78, 5.59, 17.399], [5.71, 6.089, 20.628], [2.358, 7.066, 18.948], [0.507, 9.017, 24.766], [7.506, 6.211, 24.706], [4.076, 4.942, 20.556], [2.256, 4.918, 24.337], [7.506, 2.333, 23.24], [0.624, 4.866, 20.621], [3.953, 7.448, 21.043], [0.507, 2.332, 23.238], [5.757, 3.452, 22.944], [1.449, 0.25, 16.947], [3.812, 4.652, 17.319], [0.496, 1.624, 21.164], [5.759, 0.926, 22.757], [9.257, 4.917, 24.338], [0.505, 0.958, 24.71], [1.189, 9.455, 14.832], [9.91, 4.907, 17.263], [5.23, 10.204, 16.19], [2.707, 10.27, 13.016], [6.698, 0.465, 16.355], [7.209, 7.068, 14.31], [4.644, 6.841, 17.44], [2.693, 8.515, 16.685], [5.183, 5.369, 17.386], [8.052, 10.152, 16.428], [9.723, 4.901, 12.19], [0.011, 8.597, 11.244], [0.268, 0.088, 12.775], [6.053, 5.053, 18.64], [1.422, 9.342, 16.416], [6.05, 5.078, 16.17], [1.483, 1.516, 14.499], [4.975, 9.628, 17.588], [5.644, 9.017, 15.2], [7.876, 9.106, 17.51], [8.189, 9.461, 15.032], [7.574, 5.583, 15.23], [6.041, 2.209, 18.992], [0.316, 8.533, 17.105], [1.469, 0.224, 13.837], [4.236, 0.602, 15.624], [9.206, 0.59, 16.625]]}, "structure_after_r2SCAN": {"cell_angstrom": [10.5, 10.5, 30.0], "elements": "O Si O O O O O O O O O O O Si Si Si O O Si Si O O O O Si Si O Si Si O Si O Si O O O O Si O Si Si O O O Si O O O O O Si O O O O O O O Si O Si O Si O O Si Si Si Si O O O O Hf O O O Hf O O O Hf O O Hf O O Hf Hf O O Hf O O O O Hf O O O O Hf Hf O Hf O Hf Hf O Hf O O O Hf O O Hf O O Hf O O O Hf Hf O Hf O O O O Hf Hf O O Hf O O O O O Hf O O P P O O O O O P P O Ga O O P O O O O O O Ga O O P O O", "tags": "10011000111011110011001000001110011011000111110101101001111000011100110012112122211122112221111112212122222121121222112122112111221221122111222111111111111111111111111111", "positions_angstrom": [[7.11, 9.267, 12.684], [8.002, 7.991, 6.12], [7.133, 3.147, 7.491], [7.875, 6.574, 9.568], [0.543, 4.331, 9.575], [8.863, 3.274, 5.583], [6.727, 7.056, 5.733], [1.797, 2.548, 8.57], [9.737, 6.213, 16.104], [4.273, 5.552, 12.664], [1.17, 6.427, 10.72], [3.029, 1.208, 6.656], [1.659, 5.682, 13.198], [7.142, 10.41, 11.537], [8.818, 3.933, 12.848], [3.103, 6.404, 13.38], [7.755, 9.486, 5.458], [6.931, 1.698, 5.234], [4.449, 4.722, 11.291], [2.915, 9.209, 11.809], [6.109, 5.636, 7.866], [7.339, 0.576, 7.594], [9.471, 2.442, 12.925], [2.779, 5.827, 8.472], [5.842, 5.8, 6.279], [6.678, 1.872, 8.361], [9.803, 2.257, 8.039], [6.895, 0.259, 6.036], [5.069, 9.262, 9.553], [3.396, 6.483, 14.947], [0.458, 6.087, 12.202], [10.271, 7.116, 8.251], [10.006, 3.238, 6.72], [1.661, 9.277, 10.824], [4.979, 3.219, 11.497], [5.298, 10.439, 6.038], [5.569, 5.463, 10.399], [6.465, 2.637, 11.382], [10.113, 4.796, 7.166], [2.876, 5.554, 6.872], [8.895, 7.682, 8.91], [6.982, 2.254, 9.88], [7.507, 3.739, 11.916], [6.456, 9.997, 10.103], [7.327, 9.001, 14.267], [8.443, 4.449, 14.288], [8.03, 8.326, 7.705], [2.989, 4.545, 10.632], [1.516, 6.285, 6.287], [6.431, 1.224, 12.166], [9.881, 1.307, 11.888], [4.183, 9.732, 8.204], [8.702, 0.356, 11.372], [0.881, 2.665, 6.071], [4.234, 6.1, 6.148], [9.299, 8.758, 9.998], [3.037, 7.888, 12.718], [4.203, 9.4, 10.899], [1.865, 5.285, 9.754], [3.01, 3.944, 6.678], [10.464, 6.344, 6.827], [6.355, 4.455, 5.464], [4.367, 0.51, 7.242], [10.29, 7.508, 12.577], [0.128, 1.899, 10.587], [6.282, 6.366, 9.286], [2.219, 2.569, 6.99], [7.271, 3.165, 5.878], [0.358, 2.741, 9.247], [5.468, 7.754, 9.225], [9.401, 7.14, 5.821], [5.075, 1.674, 8.144], [10.962, 4.04, 16.588], [9.995, 10.909, 24.242], [5.051, 10.994, 20.067], [10.407, 10.469, 19.548], [6.494, 9.445, 22.849], [10.113, 6.563, 20.575], [2.994, 1.668, 22.662], [2.995, 4.193, 22.85], [8.245, 1.702, 24.618], [8.444, 9.287, 19.404], [2.235, 2.466, 18.674], [1.277, 8.105, 20.994], [8.244, 8.327, 23.138], [4.743, 6.953, 24.61], [6.567, 8.474, 19.3], [3.31, 6.881, 16.812], [2.995, 10.91, 24.243], [4.746, 9.761, 24.67], [9.993, 1.662, 22.659], [6.409, 1.849, 20.491], [8.317, 2.974, 20.986], [9.814, 2.673, 18.814], [2.738, 10.31, 19.624], [9.977, 7.914, 19.105], [8.256, 4.105, 19.204], [4.745, 1.703, 24.614], [2.995, 9.443, 22.851], [8.027, 10.988, 20.36], [6.495, 6.919, 22.657], [3.067, 6.596, 20.622], [4.744, 3.078, 23.143], [9.994, 4.188, 22.854], [6.495, 5.662, 24.239], [8.242, 4.512, 24.669], [4.743, 8.329, 23.14], [0.788, 2.25, 17.389], [8.244, 9.761, 24.665], [4.675, 9.314, 19.12], [4.658, 2.826, 21.013], [1.246, 4.51, 24.669], [8.274, 5.576, 20.606], [6.496, 10.911, 24.242], [9.996, 9.44, 22.851], [1.242, 6.951, 24.619], [9.896, 1.618, 20.547], [8.33, 8.088, 21.07], [9.998, 6.912, 22.658], [3.04, 1.737, 20.332], [2.989, 6.917, 22.66], [4.745, 4.512, 24.668], [9.833, 5.33, 18.428], [1.252, 9.022, 19.167], [1.244, 8.323, 23.144], [1.442, 6.194, 17.303], [6.454, 6.81, 20.539], [3.064, 7.785, 18.847], [1.245, 9.759, 24.67], [8.244, 6.954, 24.61], [4.791, 5.693, 20.544], [2.994, 5.661, 24.242], [8.243, 3.075, 23.144], [1.343, 5.586, 20.495], [4.672, 8.191, 20.973], [1.245, 3.075, 23.143], [6.494, 4.195, 22.848], [2.001, 0.682, 16.752], [4.45, 5.21, 17.439], [1.222, 2.376, 21.056], [6.497, 1.669, 22.661], [9.995, 5.66, 24.242], [1.242, 1.7, 24.614], [1.346, 9.831, 14.746], [10.616, 5.464, 17.086], [5.669, 10.792, 16.037], [2.812, 10.497, 12.857], [7.153, 1.007, 16.22], [7.597, 7.476, 14.498], [5.365, 7.369, 17.208], [3.155, 8.937, 16.269], [5.83, 5.894, 17.375], [8.518, 10.716, 16.257], [9.876, 4.91, 12.105], [0.092, 8.569, 11.169], [0.358, 0.259, 12.712], [6.721, 5.733, 18.653], [1.878, 9.767, 16.24], [6.716, 5.368, 16.261], [1.66, 1.848, 14.244], [5.346, 10.234, 17.434], [6.038, 9.55, 15.123], [8.411, 9.715, 17.396], [8.574, 9.957, 14.886], [8.126, 5.937, 15.201], [6.768, 2.917, 18.886], [0.863, 9.023, 17.103], [1.595, 0.514, 13.671], [4.729, 1.222, 15.443], [9.679, 1.161, 16.404]]}, "run_times": ["melt and quench of 2 cells with the learned potential PET-MAD, 64 runs (170 atoms): 2,056 to 5,456 s each on 4 vCPUs (AMD EPYC, Intel Xeon).", "r²SCAN relaxation, 127 runs (170 atoms): 117 to 1,226 s each on 16 vCPUs (AMD EPYC, Intel Xeon).", "HSE06 single point, 4 runs (170 atoms): 515 to 1,251 s each on 16 vCPUs (AMD EPYC, Intel Xeon)."]}